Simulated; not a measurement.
{"formula": "EuHfS3", "space_group": "Pnma", "property": "lattice thermal conductivity", "of": {"temperature_K": 600}, "method": {"name": "the phonons' Boltzmann equation with three-phonon, four-phonon and isotope scattering but none by spins, and wave-like tunnelling between branches, on forces from r²SCAN", "program": "The DFT code, phono3py 4.13 and FourPhonon 1.3, with our own scripts for the force constants", "known_error": "In our test of r²SCAN near 300 K on 7 crystals with such strongly damped phonons, it was typically a factor of 1.4 from the measured value, and mostly too low. None of those was a metal or a magnet, or held hydrogen."}, "notes": ["The crystal is taken as perfectly ordered, and any mixing of its elements on one kind of site, as in a solid solution, would usually lower the conductivity, and greatly if their masses differ widely.", "The conductivity is a mean over directions, for the perfect lattice as it is at 0 K, whether or not that survives to this temperature.", "The force constants were fitted to the forces in 70 randomly displaced supercells, without the long-range forces of Born charges, for which the crystal's gap in r²SCAN is too narrow.", "The forces are those of the antiferromagnetic state that was calculated, at 0 K. Heat that the spins carry is left out, and so is their scattering of phonons. That scattering would lower the lattice's part, above all where the spins are disordered. In our test at 300 K, MnF₂, MnO and MnTe, and NiO and Fe₂O₃ with a U, came out at 0.7 to 1.4 times their measured conductivities, but Cr₂O₃ at 3.4 times.", "The strongest bonds set the cubic forces' share, which says little of a loosely held atom.", "The carriers' medians are weighted by the heat that each mode carries, and that of the free path needn't be the product of the other two. These medians follow whichever modes still carry the heat, so more scattering can raise them.", "Branches are counted from the lowest at each wavevector.", "The phonons' mesh has 315 wavevectors, and a listed mode's share of the heat is that of all its equivalent wavevectors together. The modes nearest Γ also stand for the longer waves that the mesh misses, so their shares, and those of the lowest frequencies, depend on the mesh. The four-phonon rates are sampled at random, so the lifetime and share of a mode that is scattered mostly that way can be far off.", "Tunnelling between branches is in the conductivity, and is left out of the shares of the heat and of the medians.", "An element's sites are numbered in the order in which the structure lists them.", "The heat capacity and the diffusivity too are the vibrations' alone.", "Wavevectors q are in the reciprocal axes of the conventional cell.", "The values leave out spin–orbit coupling.", "The remaining notes are on the crystal's structure and ground state.", "r²SCAN can make the volume of a compound of divalent Eu 5% too small.", "r²SCAN puts europium's filled 4f states too high, so the real gap may be much wider than r²SCAN's.", "With spin–orbit coupling a gap in r²SCAN is usually too narrow, so it needn't be nearer the real one than the gap without.", "r²SCAN can choose the wrong magnetic order, or give one to a crystal that really has none."], "caution": "Some of these results are doubtful; see the notes after them.", "values": {"conductivity_W_per_m_K": 1.2, "conductivity_by_axis_W_per_m_K": {"a": 1.4, "b": 1.2, "c": 1.1}, "isotopically_pure_conductivity_W_per_m_K": 1.2, "conductivity_in_100_nm_grains_W_per_m_K": 1.1, "conductivity_by_axis_within_one_100_nm_grain_W_per_m_K": {"a": 1.2, "b": 1.0, "c": 1.0}, "frequency_below_which_heat_is_carried_in_100_nm_grains_cm-1": {"50%": 53, "90%": 137}, "percent_of_heat_by_the_lowest_three_branches_in_100_nm_grains": 44, "lattice_thermal_diffusivity_mm2_per_s": 0.68, "isochoric_heat_capacity_MJ_per_m3_K": 1.8, "heat_carriers": {"median_free_path_nm": 8.5, "median_speed_km_per_s": 2.1, "median_lifetime_ps": 4.8, "percent_of_heat_capacity_that_carries_half_the_heat": 1.1}, "frequency_below_which_heat_is_carried_cm-1": {"50%": 45, "90%": 127}, "percent_of_heat_by_frequency_cm-1": {"0 to 25": 21, "25 to 50": 36, "50 to 75": 10, "75 to 100": 14, "100 to 125": 9, "125 to 150": 3, "150 to 175": 1, "175 to 200": 1, "200 to 225": 1, "over 225": 5}, "percent_of_heat_by_branch": {"1": 19, "2": 15, "3": 18, "4": 7, "5": 1, "6": 1, "7 to 60": 39}, "modes_that_carry_the_most_heat": [{"branch": 3, "at": "q = (1/7, 0, 0)", "equivalent_wavevectors": 2, "frequency_cm-1": 33, "speed_km_per_s": 4.8, "lifetime_ps": 17, "percent_of_heat": 4.4}, {"branch": 3, "at": "q = (0, 0, 1/9)", "equivalent_wavevectors": 2, "frequency_cm-1": 22, "speed_km_per_s": 3.8, "lifetime_ps": 27, "percent_of_heat": 3.4}, {"branch": 3, "at": "q = (0, 1/5, 0)", "equivalent_wavevectors": 2, "frequency_cm-1": 33, "speed_km_per_s": 4.3, "lifetime_ps": 14, "percent_of_heat": 3.0}, {"branch": 4, "at": "q = (1/7, 1/5, 0)", "equivalent_wavevectors": 4, "frequency_cm-1": 45, "speed_km_per_s": 4.2, "lifetime_ps": 6.9, "percent_of_heat": 2.4}, {"branch": 3, "at": "q = (0, 1/5, 1/9)", "equivalent_wavevectors": 4, "frequency_cm-1": 38, "speed_km_per_s": 3.8, "lifetime_ps": 8.2, "percent_of_heat": 2.3}, {"branch": 4, "at": "q = (1/7, 1/5, 1/9)", "equivalent_wavevectors": 8, "frequency_cm-1": 49, "speed_km_per_s": 3.5, "lifetime_ps": 5.2, "percent_of_heat": 2.2}, {"branch": 1, "at": "q = (0, 1/5, 1/9)", "equivalent_wavevectors": 4, "frequency_cm-1": 22, "speed_km_per_s": 2.3, "lifetime_ps": 22, "percent_of_heat": 2.2}, {"branch": 1, "at": "q = (1/7, 0, 1/9)", "equivalent_wavevectors": 4, "frequency_cm-1": 19, "speed_km_per_s": 2.1, "lifetime_ps": 26, "percent_of_heat": 2.1}], "heat_capacity_weighted_anharmonic_linewidth_percent_of_frequency": 5.4, "cubic_forces_at_classical_thermal_displacements_percent_of_harmonic": 26, "four_phonon_percent_of_heat_carrying_phonons_scattering": 21, "tunnelling_percent_of_conductivity": 20}, "structure": {"cell": {"a": 7.09, "b": 9.639, "c": 6.607}, "sites": [["Eu", "4c", 0.0901, 0.25, 0.469], ["Hf", "4a", 0, 0, 0], ["S", "4c", 0.4768, 0.25, 0.6089], ["S", "8d", 0.1933, 0.5543, 0.6859]], "relaxed_in": "r²SCAN", "starting_structure": "a calculated one from the Materials Project"}, "ground_state": {"method": "r²SCAN", "program": "dft", "energy_above_hull_meV_per_atom": 0, "magnetic_order": "antiferromagnetic"}, "notes_on_the_results": {"notes": ["The conductivity would be 27% higher without four-phonon scattering, and unchanged in the relaxation-time approximation.", "Our own correction for the longest sound waves, which phono3py's mesh samples poorly, gives 11% of the conductivity.", "The grains' walls are taken to scatter every phonon. The conductivity in grains includes 0.24 W/(m K) of tunnelling, which was calculated again with the walls' scattering added to the modes' widths. The values by axis within one grain include tunnelling.", "Tunnelling isn't calculated again for the mean values without four-phonon scattering and with one isotope of each element, but is held at 0.24 W/(m K).", "By the fitted force constants, the lowest optical mode at Γ is 37 cm⁻¹, with 51% of its kinetic energy on Hf, 33% on Eu and 15% on S (14% on S2); and the lowest mode of the waves that double the cell, at q = (0, 1/2, 0), is 31 cm⁻¹, moving the atoms mostly along c, with 45% of its kinetic energy on Hf, 38% on Eu and 18% on S (14% on S2). Under 40 cm⁻¹ the fit can be off by tens of cm⁻¹, and can hide a weak instability. A mode can be low because its atoms are heavy, so these shares needn't show which atom is held most loosely.", "At 600 K its phonons are strongly damped. Heat then also shifts their frequencies, which is left out, and can change the value by a third or more.", "A separate calculation of its harmonic spectrum, by frozen waves, found no imaginary mode at its own wavevectors."]}, "run_times": {"this_property": ["Drawing of randomly displaced supercells: 1 s on 4 vCPUs (AMD EPYC).", "r²SCAN single point, 74 runs (spin-polarised): from 76 s (60 atoms, 18 k-points) to 9.3 min (100 atoms, 20 k-points) on 16 vCPUs, summing to 4.4 h.", "phono3py and FourPhonon, phonon Boltzmann transport with three-phonon scattering and randomly sampled four-phonon processes, after a fit of force constants to given forces (20 atoms, 315 three-phonon q-points): 6.0 min on 16 vCPUs (AMD EPYC).", "Together these used 72 vCPU-hours."]}}